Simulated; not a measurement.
{"material": "Y on O-terminated diamond(111)", "family": "contacts to diamond", "design": {"semiconductor": "diamond", "face": "(111)", "contact": "Y", "termination": "O"}, "name": "Y on O-terminated diamond(111)", "semiconductor": "diamond", "semiconductor_face": "(111)", "contact": "Y", "contact_structure": "hcp", "contact_space_group": "P6_3/mmc", "spin": "none, so any magnetic order is left out", "terminating_element": "O", "segregated_element": null, "method": "Periodic cells of alternating semiconductor and contact, each with two interfaces and its own orientation of the contact, which takes the strain. The learned potential PET-MAD chose each cell's endings and arrangement. Our DFT code then relaxed all but the semiconductor's middle in r²SCAN (PAW, 480 eV). A barrier joins r²SCAN's Fermi level to the bulk's HSE06 band edges through the electrostatic potential in that middle, with spin–orbit coupling in the valence edge. It and the interface energy are means of the cell's two interfaces. The interface energy is against the bulk semiconductor and the strained contact, whose strain energy is the learned potential's, at the chemical potentials given, which are in the middle of any range that is left free, and against the pure element for any added atoms. That with no reservoir has each cell at the potentials that favour it least, of those that the two crystals allow. A relaxation has settled once its forces are under 0.12 eV/Å and the next step promises under 0.03 eV, or once they are under 0.35 eV/Å and two steps have gained under 0.03 eV.", "check_against_measurements": {"summary": "This method failed its comparison with measurements on such contacts. Against published hole barriers of 38 contacts on bare or terminated diamond, it was 0.62 eV off (root mean square), and 0.31 eV too high on average. The difference between two contacts or terminations was 0.66 eV off, which ties with the 0.67 eV of predicting none. Compounds and interface energies are unchecked. That comparison came before terminated faces were made to keep their order, and a rerun of most of those cases was no better. The calculated gap is 5.30 eV, against a measured 5.47 (as quoted by Baumann and Nemanich, Journal of Applied Physics 83, 2072, 1998). So these values are this method's, and aren't known to be a real contact's.", "properties": {}}, "notes": ["the interface energy includes the added atoms' binding, against their own gas or crystal, so it can be negative", "every interface is clean and at 0 K; the search lets the outer 3 to 4 Å of each crystal mix, which for a reactive metal can take up most or all of the contact, as that may be only 11 Å thick", "the search is short and can miss the lowest arrangement, and the barriers have no image lowering or band bending", "the k-mesh is shifted to leave out the zone's centre, so states at a band's very edge aren't sampled; a negative barrier means that the Fermi level lies in the band, and its size is rough", "VASP supplied the band edges' small steps from the k-mesh to the true extrema, and the spin–orbit shift", "each face has one terminating atom for each of its outer atoms, and the search favoured arrangements that keep that layer on it under the contact"], "electron_barrier_eV": 4.29, "hole_barrier_eV": 1.01, "hse06_band_gap_eV": 5.3, "interface_energy_J_per_m2": -6.74, "interface_energy_with_no_reservoir_J_per_m2": -6.74, "values_are": "means over the cells", "cells_without_a_result": 0, "barrier_standard_error_eV": 0.37, "barrier_standard_error_is": "from the 0.52 eV by which such a contact's cells usually scatter", "chemical_potentials_against_the_elements_eV": {"C": 0.0, "Y": 0.0}, "cells": [{"contact_face": "(0001)", "contact_strains_percent": [2.5, 2.5], "area_angstrom2": 49.4, "formula": "C198O18Y24", "electron_barrier_eV": 4.31, "hole_barrier_eV": 0.99, "interface_energy_J_per_m2": -6.76, "k_mesh": [4, 4, 1], "largest_force_eV_per_angstrom": 0.148, "relaxation_settled": true, "thickest_mixed_layer_angstrom": 0.0, "contact_atoms": 24, "contact_atoms_over_3.6_angstrom_from_the_semiconductors": 16, "structure_from_the_learned_potential": {"lattice_angstrom": [[7.553, 0.0, 0.0], [-3.777, 6.541, 0.0], [-0.623, -0.365, 41.688]], "species": ["Y", "Y", "Y", "Y", "Y", "Y", "Y", "Y", "O", "O", "O", "O", "O", "O", "O", "O", "O", "C", "C", "C", "C", "C", "C", "C", "C", "C", "C", "C", "C", "C", "C", "C", "C", "C", "C", "C", "C", "C", "C", "C", "C", "C", "C", "C", "C", "C", "C", "C", "C", "C", "C", "C", "C", "C", "C", "C", "C", "C", "C", "C", "C", "C", "C", "C", "C", "C", "C", "C", "C", "C", "C", "C", "C", "C", "C", "C", "C", "C", "C", "C", "C", "C", "C", "C", "C", "C", "C", "C", "C", "C", "C", "C", "C", "C", "C", "C", "C", "C", "C", "C", "C", "C", "C", "C", "C", "C", "C", "C", "C", "C", "C", "C", "C", "C", "C", "C", "C", "C", "C", "C", "C", "C", "C", "C", "C", "C", "C", "C", "C", "C", "C", "C", "C", "C", "C", "C", "C", "C", "C", "C", "C", "C", "C", "C", "C", "C", "C", "C", "C", "C", "C", "C", "C", "C", "C", "C", "C", "C", "C", "C", "C", "C", "C", "C", "C", "C", "C", "C", "C", "C", "C", "C", "C", "C", "C", "C", "C", "C", "C", "C", "C", "C", "C", "C", "C", "C", "C", "C", "C", "C", "C", "C", "C", "C", "C", "C", "C", "C", "C", "C", "C", "C", "C", "C", "C", "C", "C", "C", "C", "C", "C", "C", "C", "C", "C", "O", "O", "O", "O", "O", "O", "O", "O", "O", "Y", "Y", "Y", "Y", "Y", "Y", "Y", "Y", "Y", "Y", "Y", "Y", "Y", "Y", "Y", "Y"], "cartesian_positions_angstrom": [[1.275, 5.832, -16.651], [-0.618, 2.55, -16.649], [3.172, 2.549, -16.651], [-2.501, 5.824, -16.601], [-0.827, 4.841, -13.332], [3.346, 4.839, -13.334], [1.26, 1.226, -13.333], [5.036, 1.453, -13.302], [-2.517, 4.369, -12.019], [2.506, -0.005, -12.018], [0.008, -0.005, -12.02], [-1.199, 2.213, -11.952], [1.26, 6.469, -11.954], [3.716, 2.216, -11.953], [0.09, 4.306, -11.77], [2.427, 4.31, -11.772], [1.255, 2.29, -11.773], [5.036, 4.36, -10.595], [2.52, 0.004, -10.595], [-0.002, 0.004, -10.596], [-1.244, 2.19, -10.562], [1.259, 6.52, -10.567], [3.757, 2.193, -10.563], [0.021, 4.348, -10.438], [1.257, 2.206, -10.442], [2.498, 4.35, -10.441], [3.774, 0.725, -10.06], [6.296, 0.723, -10.058], [5.034, 2.913, -10.06], [-1.264, 5.093, -10.031], [1.259, 0.722, -10.031], [3.784, 5.094, -10.033], [-0.007, 2.904, -9.941], [1.26, 5.093, -9.942], [2.519, 2.907, -9.944], [5.036, 2.913, -8.498], [6.294, 0.725, -8.496], [3.774, 0.724, -8.497], [-1.269, 5.092, -8.482], [1.258, 0.714, -8.482], [3.785, 5.091, -8.481], [1.26, 5.098, -8.44], [-0.007, 2.9, -8.438], [2.525, 2.902, -8.442], [5.033, 1.457, -7.981], [-2.518, 5.813, -7.955], [-1.265, 3.635, -7.955], [3.783, 3.634, -7.955], [2.519, 1.445, -7.955], [-0.003, 1.443, -7.953], [-0.006, 5.817, -7.954], [2.525, 5.819, -7.953], [1.259, 3.635, -7.931], [5.034, 1.454, -6.427], [3.781, 3.636, -6.417], [-1.266, 3.636, -6.416], [-2.518, 5.816, -6.415], [-0.001, 1.447, -6.415], [2.517, 1.447, -6.417], [-0.005, 5.818, -6.415], [2.522, 5.819, -6.415], [1.257, 3.635, -6.406], [-2.52, 4.363, -5.903], [6.293, 2.179, -5.909], [3.775, 2.18, -5.909], [-0.005, 4.362, -5.902], [2.517, -0.001, -5.9], [0.0, -0.001, -5.899], [1.259, 6.543, -5.91], [2.52, 4.362, -5.904], [1.258, 2.178, -5.906], [5.034, 4.364, -4.364], [-1.26, 6.542, -4.361], [-0.003, 4.361, -4.361], [3.777, 2.179, -4.365], [-1.26, 2.179, -4.365], [3.776, 6.541, -4.36], [1.259, 2.177, -4.367], [2.518, 4.361, -4.364], [1.259, 6.541, -4.368], [5.035, 2.91, -3.854], [3.775, 5.087, -3.848], [6.292, 0.726, -3.851], [0.001, 2.906, -3.853], [-1.261, 5.089, -3.849], [1.258, 0.726, -3.848], [2.516, 2.906, -3.852], [1.258, 5.087, -3.852], [3.777, 0.725, -3.851], [5.036, 2.907, -2.313], [3.777, 5.088, -2.313], [6.294, 0.727, -2.313], [0.0, 2.907, -2.313], [-1.259, 5.088, -2.313], [1.259, 0.727, -2.313], [2.518, 2.907, -2.313], [1.259, 5.088, -2.313], [3.777, 0.727, -2.313], [-1.259, 3.634, -1.799], [-2.518, 5.814, -1.799], [0.0, 1.454, -1.799], [1.259, 3.634, -1.799], [0.0, 5.814, -1.799], [2.518, 1.454, -1.799], [3.777, 3.634, -1.799], [2.518, 5.814, -1.799], [5.036, 1.454, -1.799], [-1.259, 3.634, -0.257], [-2.518, 5.814, -0.257], [0.0, 1.454, -0.257], [1.259, 3.634, -0.257], [0.0, 5.814, -0.257], [2.518, 1.454, -0.257], [3.777, 3.634, -0.257], [2.518, 5.814, -0.257], [5.036, 1.454, -0.257], [0.0, 4.361, 0.257], [-1.259, 6.541, 0.257], [1.259, 2.18, 0.257], [2.518, 4.361, 0.257], [1.259, 6.541, 0.257], [3.777, 2.18, 0.257], [5.036, 4.361, 0.257], [0.0, 0.0, 0.257], [-1.259, 2.18, 0.257], [0.0, 4.361, 1.799], [-1.259, 6.541, 1.799], [1.259, 2.18, 1.799], [2.518, 4.361, 1.799], [1.259, 6.541, 1.799], [3.777, 2.18, 1.799], [5.036, 4.361, 1.799], [0.0, 0.0, 1.799], [-1.259, 2.18, 1.799], [1.259, 5.088, 2.313], [3.777, 0.727, 2.313], [2.518, 2.907, 2.313], [3.777, 5.088, 2.313], [6.294, 0.727, 2.313], [5.036, 2.907, 2.313], [-1.259, 5.088, 2.313], [1.259, 0.727, 2.313], [0.0, 2.907, 2.313], [1.258, 5.088, 3.848], [3.778, 0.729, 3.852], [2.516, 2.906, 3.848], [3.775, 5.087, 3.847], [6.294, 0.729, 3.85], [5.037, 2.908, 3.852], [-1.258, 5.09, 3.854], [1.258, 0.727, 3.852], [-0.004, 2.908, 3.853], [2.517, 5.815, 4.359], [1.258, 3.634, 4.36], [3.775, 3.633, 4.362], [-2.521, 5.814, 4.365], [-0.001, 1.454, 4.366], [0.003, 5.817, 4.366], [2.517, 1.454, 4.366], [5.036, 1.455, 4.368], [-1.261, 3.637, 4.369], [2.515, 5.814, 5.898], [1.26, 3.637, 5.898], [3.774, 3.634, 5.9], [-2.523, 5.813, 5.906], [-0.002, 1.456, 5.909], [0.002, 5.813, 5.906], [2.516, 1.458, 5.907], [5.036, 1.457, 5.912], [-1.26, 3.631, 5.912], [3.767, 6.54, 6.418], [-1.26, 6.542, 6.406], [2.517, 4.362, 6.416], [1.264, 6.54, 6.419], [-2.525, 4.356, 6.418], [1.256, 2.19, 6.418], [3.775, 2.187, 6.42], [-1.258, 2.179, 6.436], [0.005, 4.356, 6.419], [2.519, 0.003, 7.932], [3.77, 6.539, 7.955], [2.518, 4.364, 7.955], [5.033, 4.355, 7.957], [1.263, 6.536, 7.957], [3.773, 2.189, 7.958], [1.26, 2.187, 7.957], [0.003, 4.354, 7.957], [6.292, 2.181, 7.989], [1.25, 0.73, 8.444], [-1.258, 5.081, 8.446], [3.786, 0.733, 8.444], [3.769, 5.082, 8.482], [1.267, 5.079, 8.485], [2.516, 2.923, 8.486], [6.293, 0.721, 8.498], [0.004, 2.908, 8.498], [5.028, 2.909, 8.502], [1.256, 0.728, 9.948], [-1.258, 5.081, 9.948], [3.783, 0.729, 9.948], [3.772, 5.085, 10.033], [2.519, 2.915, 10.036], [1.266, 5.086, 10.036], [0.006, 2.906, 10.062], [6.295, 0.724, 10.063], [5.032, 2.908, 10.065], [-2.495, 5.825, 10.443], [2.519, 1.429, 10.444], [-0.021, 5.825, 10.447], [0.019, 1.441, 10.571], [5.02, 1.442, 10.571], [-1.257, 3.651, 10.569], [2.52, 5.817, 10.595], [3.78, 3.635, 10.597], [1.258, 3.633, 10.598], [-2.421, 5.866, 11.774], [2.514, 1.343, 11.776], [-0.095, 5.864, 11.779], [0.062, 1.416, 11.962], [-1.26, 3.7, 11.96], [4.975, 1.418, 11.962], [2.52, 5.806, 12.021], [3.774, 3.635, 12.022], [1.265, 3.635, 12.024], [-1.256, 2.181, 13.309], [4.21, 5.336, 13.332], [0.837, 5.339, 13.333], [2.527, 2.412, 13.332], [2.538, 4.367, 16.604], [-1.241, 4.36, 16.658], [0.642, 1.104, 16.657], [4.434, 1.104, 16.662], [-1.238, 2.187, 19.434], [-3.124, 5.458, 19.427], [2.535, 2.181, 19.427], [0.644, 5.457, 19.428], [4.423, 1.098, 22.266], [2.532, 4.366, 22.272], [0.65, 1.102, 22.273], [-1.237, 4.367, 22.273]]}, "structure_relaxed_in_r2scan": {"lattice_angstrom": [[7.553, 0.0, 0.0], [-3.777, 6.541, 0.0], [-0.667, -0.359, 41.758]], "species": ["Y", "Y", "Y", "Y", "Y", "Y", "Y", "Y", "O", "O", "O", "O", "O", "O", "O", "O", "O", "C", "C", "C", "C", "C", "C", "C", "C", "C", "C", "C", "C", "C", "C", "C", "C", "C", "C", "C", "C", "C", "C", "C", "C", "C", "C", "C", "C", "C", "C", "C", "C", "C", "C", "C", "C", "C", "C", "C", "C", "C", "C", "C", "C", "C", "C", "C", "C", "C", "C", "C", "C", "C", "C", "C", "C", "C", "C", "C", "C", "C", "C", "C", "C", "C", "C", "C", "C", "C", "C", "C", "C", "C", "C", "C", "C", "C", "C", "C", "C", "C", "C", "C", "C", "C", "C", "C", "C", "C", "C", "C", "C", "C", "C", "C", "C", "C", "C", "C", "C", "C", "C", "C", "C", "C", "C", "C", "C", "C", "C", "C", "C", "C", "C", "C", "C", "C", "C", "C", "C", "C", "C", "C", "C", "C", "C", "C", "C", "C", "C", "C", "C", "C", "C", "C", "C", "C", "C", "C", "C", "C", "C", "C", "C", "C", "C", "C", "C", "C", "C", "C", "C", "C", "C", "C", "C", "C", "C", "C", "C", "C", "C", "C", "C", "C", "C", "C", "C", "C", "C", "C", "C", "C", "C", "C", "C", "C", "C", "C", "C", "C", "C", "C", "C", "C", "C", "C", "C", "C", "C", "C", "C", "C", "C", "C", "C", "C", "C", "O", "O", "O", "O", "O", "O", "O", "O", "O", "Y", "Y", "Y", "Y", "Y", "Y", "Y", "Y", "Y", "Y", "Y", "Y", "Y", "Y", "Y", "Y"], "cartesian_positions_angstrom": [[1.302, 5.835, -16.666], [-0.595, 2.551, -16.668], [3.195, 2.555, -16.666], [-2.48, 5.827, -16.689], [-0.817, 4.833, -13.364], [3.331, 4.83, -13.36], [1.259, 1.24, -13.36], [5.033, 1.455, -13.312], [-2.521, 4.363, -12.031], [2.513, -0.001, -12.031], [-0.003, 0.0, -12.033], [-1.202, 2.22, -11.96], [1.251, 6.469, -11.962], [3.706, 2.219, -11.966], [0.082, 4.312, -11.79], [2.424, 4.313, -11.791], [1.252, 2.283, -11.792], [5.025, 4.365, -10.607], [2.508, 0.006, -10.607], [-0.01, 0.005, -10.608], [-1.253, 2.195, -10.581], [1.246, 6.527, -10.583], [3.748, 2.194, -10.583], [0.008, 4.354, -10.466], [1.248, 2.209, -10.466], [2.486, 4.354, -10.465], [3.77, 0.723, -10.064], [6.297, 0.723, -10.065], [5.033, 2.913, -10.068], [-1.267, 5.092, -10.042], [1.256, 0.72, -10.042], [3.779, 5.092, -10.043], [-0.007, 2.904, -9.957], [1.256, 5.094, -9.956], [2.519, 2.904, -9.959], [5.032, 2.912, -8.506], [6.293, 0.726, -8.503], [3.772, 0.727, -8.502], [-1.271, 5.093, -8.489], [1.256, 0.716, -8.488], [3.783, 5.093, -8.49], [1.255, 5.098, -8.45], [-0.01, 2.904, -8.452], [2.522, 2.903, -8.452], [5.035, 1.455, -7.989], [-2.518, 5.813, -7.961], [-1.267, 3.635, -7.964], [3.782, 3.635, -7.965], [2.519, 1.446, -7.964], [-0.004, 1.446, -7.964], [-0.007, 5.819, -7.964], [2.523, 5.818, -7.964], [1.258, 3.634, -7.943], [5.035, 1.453, -6.436], [3.781, 3.635, -6.424], [-1.265, 3.636, -6.423], [-2.519, 5.815, -6.419], [-0.0, 1.449, -6.423], [2.517, 1.449, -6.424], [-0.005, 5.818, -6.423], [2.52, 5.817, -6.423], [1.258, 3.634, -6.415], [-2.519, 4.361, -5.906], [6.292, 2.178, -5.914], [3.778, 2.178, -5.916], [-0.003, 4.362, -5.909], [2.517, 0.0, -5.907], [0.0, -0.001, -5.906], [1.258, 6.543, -5.912], [2.521, 4.361, -5.909], [1.259, 2.177, -5.905], [5.036, 4.362, -4.367], [-1.26, 6.54, -4.368], [-0.001, 4.361, -4.37], [3.778, 2.179, -4.372], [-1.26, 2.18, -4.37], [3.777, 6.54, -4.368], [1.258, 2.18, -4.365], [2.518, 4.361, -4.37], [1.258, 6.542, -4.368], [5.035, 2.908, -3.856], [3.776, 5.087, -3.853], [6.295, 0.726, -3.855], [-0.001, 2.908, -3.855], [-1.258, 5.087, -3.853], [1.259, 0.726, -3.854], [2.52, 2.907, -3.856], [1.259, 5.087, -3.856], [3.775, 0.727, -3.856], [5.036, 2.907, -2.313], [3.777, 5.088, -2.313], [6.294, 0.727, -2.313], [0.0, 2.907, -2.313], [-1.259, 5.088, -2.313], [1.259, 0.727, -2.313], [2.518, 2.907, -2.313], [1.259, 5.088, -2.313], [3.777, 0.727, -2.313], [-1.259, 3.634, -1.799], [-2.518, 5.814, -1.799], [0.0, 1.454, -1.799], [1.259, 3.634, -1.799], [0.0, 5.814, -1.799], [2.518, 1.454, -1.799], [3.777, 3.634, -1.799], [2.518, 5.814, -1.799], [5.036, 1.454, -1.799], [-1.259, 3.634, -0.257], [-2.518, 5.814, -0.257], [0.0, 1.454, -0.257], [1.259, 3.634, -0.257], [0.0, 5.814, -0.257], [2.518, 1.454, -0.257], [3.777, 3.634, -0.257], [2.518, 5.814, -0.257], [5.036, 1.454, -0.257], [0.0, 4.361, 0.257], [-1.259, 6.541, 0.257], [1.259, 2.18, 0.257], [2.518, 4.361, 0.257], [1.259, 6.541, 0.257], [3.777, 2.18, 0.257], [5.036, 4.361, 0.257], [0.0, 0.0, 0.257], [-1.259, 2.18, 0.257], [0.0, 4.361, 1.799], [-1.259, 6.541, 1.799], [1.259, 2.18, 1.799], [2.518, 4.361, 1.799], [1.259, 6.541, 1.799], [3.777, 2.18, 1.799], [5.036, 4.361, 1.799], [0.0, 0.0, 1.799], [-1.259, 2.18, 1.799], [1.259, 5.088, 2.313], [3.777, 0.727, 2.313], [2.518, 2.907, 2.313], [3.777, 5.088, 2.313], [6.294, 0.727, 2.313], [5.036, 2.907, 2.313], [-1.259, 5.088, 2.313], [1.259, 0.727, 2.313], [0.0, 2.907, 2.313], [1.257, 5.086, 3.854], [3.776, 0.729, 3.857], [2.518, 2.906, 3.854], [3.778, 5.086, 3.854], [6.294, 0.728, 3.855], [5.034, 2.908, 3.854], [-1.26, 5.088, 3.855], [1.26, 0.727, 3.856], [-0.001, 2.907, 3.855], [2.518, 5.814, 4.363], [1.258, 3.632, 4.367], [3.776, 3.633, 4.369], [-2.518, 5.814, 4.37], [-0.001, 1.454, 4.369], [-0.001, 5.815, 4.369], [2.517, 1.455, 4.373], [5.037, 1.456, 4.371], [-1.26, 3.633, 4.369], [2.516, 5.813, 5.902], [1.259, 3.635, 5.905], [3.774, 3.635, 5.908], [-2.521, 5.813, 5.91], [-0.003, 1.456, 5.913], [0.003, 5.813, 5.908], [2.518, 1.456, 5.911], [5.036, 1.453, 5.915], [-1.259, 3.633, 5.914], [3.77, 6.539, 6.42], [-1.258, 6.54, 6.417], [2.517, 4.362, 6.419], [1.265, 6.538, 6.423], [-2.522, 4.357, 6.424], [1.258, 2.186, 6.426], [3.778, 2.186, 6.426], [-1.26, 2.181, 6.438], [0.004, 4.358, 6.426], [2.518, -0.001, 7.945], [3.77, 6.541, 7.961], [2.517, 4.361, 7.96], [5.031, 4.356, 7.966], [1.265, 6.538, 7.963], [3.778, 2.188, 7.966], [1.257, 2.188, 7.966], [0.006, 4.356, 7.968], [6.292, 2.179, 7.993], [1.254, 0.73, 8.451], [-1.256, 5.078, 8.455], [3.787, 0.73, 8.451], [3.769, 5.082, 8.485], [1.272, 5.081, 8.49], [2.52, 2.918, 8.491], [6.295, 0.72, 8.505], [0.003, 2.907, 8.506], [5.034, 2.908, 8.508], [1.255, 0.728, 9.958], [-1.259, 5.082, 9.961], [3.781, 0.73, 9.957], [3.772, 5.082, 10.039], [2.52, 2.915, 10.045], [1.269, 5.082, 10.043], [0.006, 2.907, 10.069], [6.297, 0.72, 10.068], [5.031, 2.91, 10.07], [-2.491, 5.822, 10.468], [2.526, 1.425, 10.466], [-0.007, 5.819, 10.467], [0.028, 1.437, 10.584], [5.029, 1.436, 10.582], [-1.248, 3.647, 10.581], [2.528, 5.81, 10.609], [3.784, 3.631, 10.61], [1.266, 3.628, 10.61], [-2.427, 5.861, 11.793], [2.522, 1.353, 11.792], [-0.081, 5.86, 11.791], [0.069, 1.412, 11.967], [-1.254, 3.704, 11.96], [4.977, 1.414, 11.962], [2.522, 5.81, 12.034], [3.779, 3.634, 12.036], [1.265, 3.635, 12.034], [-1.254, 2.179, 13.312], [4.225, 5.345, 13.364], [0.821, 5.344, 13.364], [2.524, 2.394, 13.363], [2.529, 4.372, 16.68], [-1.252, 4.365, 16.659], [0.632, 1.103, 16.656], [4.423, 1.108, 16.661], [-1.254, 2.197, 19.462], [-3.142, 5.466, 19.46], [2.527, 2.195, 19.477], [0.637, 5.466, 19.479], [4.417, 1.103, 22.287], [2.528, 4.374, 22.287], [0.636, 1.104, 22.271], [-1.252, 4.375, 22.269]]}}, {"contact_face": "(0001)", "contact_strains_percent": [4.4, 4.4], "area_angstrom2": 38.4, "formula": "C140O14Y18", "electron_barrier_eV": 4.27, "hole_barrier_eV": 1.03, "interface_energy_J_per_m2": -6.72, "k_mesh": [6, 6, 1], "largest_force_eV_per_angstrom": 0.094, "relaxation_settled": true, "thickest_mixed_layer_angstrom": 0.0, "contact_atoms": 18, "contact_atoms_over_3.6_angstrom_from_the_semiconductors": 12, "structure_from_the_learned_potential": {"lattice_angstrom": [[-1.259, 6.541, 0.0], [-5.035, -4.361, 0.0], [-2.185, -1.52, 39.454]], "species": ["Y", "Y", "Y", "Y", "Y", "Y", "O", "O", "O", "O", "O", "O", "O", "C", "C", "C", "C", "C", "C", "C", "C", "C", "C", "C", "C", "C", "C", "C", "C", "C", "C", "C", "C", "C", "C", "C", "C", "C", "C", "C", "C", "C", "C", "C", "C", "C", "C", "C", "C", "C", "C", "C", "C", "C", "C", "C", "C", "C", "C", "C", "C", "C", "C", "C", "C", "C", "C", "C", "C", "C", "C", "C", "C", "C", "C", "C", "C", "C", "C", "C", "C", "C", "C", "C", "C", "C", "C", "C", "C", "C", "C", "C", "C", "C", "C", "C", "C", "C", "C", "C", "C", "C", "C", "C", "C", "C", "C", "C", "C", "C", "C", "C", "C", "C", "C", "C", "C", "C", "C", "C", "C", "C", "C", "C", "C", "C", "C", "C", "C", "C", "C", "C", "C", "C", "C", "C", "C", "C", "C", "C", "C", "C", "C", "C", "C", "C", "C", "C", "C", "C", "C", "C", "C", "O", "O", "O", "O", "O", "O", "O", "Y", "Y", "Y", "Y", "Y", "Y", "Y", "Y", "Y", "Y", "Y", "Y"], "cartesian_positions_angstrom": [[-4.183, 0.052, -14.551], [-2.902, 3.675, -14.543], [-0.405, 0.758, -14.539], [-1.152, 3.066, -11.247], [-1.878, -0.475, -11.249], [-4.534, 1.893, -11.25], [-1.255, 5.092, -10.079], [-3.705, 0.653, -9.886], [-2.625, 2.882, -9.881], [-1.222, 0.827, -9.872], [-2.549, -1.542, -9.786], [-4.94, -1.447, -9.782], [-5.098, 2.985, -9.774], [-1.257, 5.088, -8.593], [-3.754, 0.7, -8.5], [-2.549, 2.897, -8.496], [-1.245, 0.758, -8.491], [-2.524, -1.474, -8.443], [-5.014, -1.452, -8.44], [-5.051, 2.926, -8.434], [-1.268, 3.639, -8.004], [-5.034, 1.441, -8.001], [-1.246, -0.723, -7.999], [-2.517, 1.451, -7.969], [-3.77, -0.73, -7.922], [-3.78, 3.627, -7.917], [-5.038, -2.899, -7.912], [-1.264, 3.647, -6.442], [-1.245, -0.728, -6.44], [-5.04, 1.441, -6.438], [-2.519, 1.454, -6.426], [-3.773, 3.629, -6.404], [-3.773, -0.725, -6.407], [-5.039, -2.908, -6.403], [-2.513, 4.364, -5.907], [-5.039, -0.0, -5.906], [-1.261, 2.189, -5.907], [-3.781, 2.175, -5.905], [-2.51, -0.004, -5.908], [-5.034, -4.367, -5.91], [-3.775, -2.182, -5.89], [-2.514, 4.363, -4.369], [-5.039, -0.0, -4.366], [-5.035, -4.364, -4.372], [-3.776, 2.177, -4.366], [-1.259, 2.186, -4.364], [-2.513, -0.002, -4.368], [-3.777, -2.181, -4.361], [-5.033, -1.452, -3.851], [-1.26, 5.089, -3.853], [-3.777, 0.725, -3.855], [-5.036, 2.904, -3.854], [-1.258, 0.726, -3.854], [-2.517, 2.91, -3.854], [-2.515, -1.456, -3.853], [-5.036, -1.454, -2.313], [-1.259, 5.088, -2.313], [-3.777, 0.727, -2.313], [-5.036, 2.907, -2.313], [-1.259, 0.727, -2.313], [-2.518, 2.907, -2.313], [-2.518, -1.454, -2.313], [-3.777, -0.727, -1.799], [-5.036, 1.454, -1.799], [-2.518, 1.454, -1.799], [-3.777, 3.634, -1.799], [-5.036, -2.907, -1.799], [-1.259, 3.634, -1.799], [-1.259, -0.727, -1.799], [-3.777, -0.727, -0.257], [-5.036, 1.454, -0.257], [-2.518, 1.454, -0.257], [-3.777, 3.634, -0.257], [-5.036, -2.907, -0.257], [-1.259, 3.634, -0.257], [-1.259, -0.727, -0.257], [-2.518, 0.0, 0.257], [-3.777, 2.18, 0.257], [-1.259, 2.18, 0.257], [-2.518, 4.361, 0.257], [-3.777, -2.18, 0.257], [-5.036, 0.0, 0.257], [-1.259, 6.541, 0.257], [-2.518, 0.0, 1.799], [-3.777, 2.18, 1.799], [-1.259, 2.18, 1.799], [-2.518, 4.361, 1.799], [-3.777, -2.18, 1.799], [-5.036, 0.0, 1.799], [-1.259, 6.541, 1.799], [-1.259, 0.727, 2.313], [-2.518, 2.907, 2.313], [-5.036, -1.454, 2.313], [-1.259, 5.088, 2.313], [-2.518, -1.454, 2.313], [-3.777, 0.727, 2.313], [-5.036, 2.907, 2.313], [-1.262, 0.726, 3.855], [-2.522, 2.906, 3.852], [-5.038, -1.453, 3.853], [-1.259, 5.088, 3.855], [-2.521, -1.453, 3.852], [-3.78, 0.726, 3.854], [-5.038, 2.908, 3.852], [-1.262, -0.728, 4.367], [-5.039, -2.907, 4.367], [-2.522, 1.453, 4.367], [-3.778, -0.728, 4.367], [-1.263, 3.632, 4.367], [-3.78, 3.634, 4.365], [-5.036, 1.455, 4.368], [-5.037, -2.906, 5.906], [-3.775, -0.728, 5.906], [-3.777, 3.635, 5.903], [-2.52, 1.452, 5.908], [-1.261, 3.632, 5.906], [-1.257, -0.727, 5.908], [-5.036, 1.456, 5.906], [-3.775, -2.181, 6.419], [0.002, 0.006, 6.419], [-5.034, 0.0, 6.411], [-1.264, 2.18, 6.423], [-2.514, -0.004, 6.422], [-2.521, 4.357, 6.42], [-3.78, 2.183, 6.419], [-5.03, -0.0, 7.944], [-3.772, -2.181, 7.96], [-2.522, 4.356, 7.957], [-1.263, 2.18, 7.965], [0.002, 0.009, 7.959], [-2.512, -0.005, 7.964], [-3.775, 2.185, 7.963], [-1.26, 5.09, 8.445], [-5.036, -1.459, 8.466], [-3.765, 0.726, 8.466], [-2.514, -1.462, 8.488], [-5.032, 2.918, 8.491], [-2.526, 2.904, 8.492], [-1.258, 0.733, 8.484], [-1.254, 5.093, 9.946], [-5.038, -1.452, 9.992], [-3.773, 0.721, 9.988], [-2.511, -1.457, 10.037], [-1.26, 0.732, 10.032], [-5.031, 2.915, 10.049], [-2.528, 2.904, 10.05], [-5.03, 1.431, 10.479], [-1.258, 3.659, 10.482], [-3.793, -0.729, 10.515], [-1.227, -0.722, 10.516], [-5.045, -2.897, 10.572], [-2.53, 1.433, 10.578], [-3.77, 3.642, 10.618], [-5.017, 1.346, 11.815], [-1.256, 3.736, 11.823], [-3.848, -0.732, 11.871], [-1.15, -0.715, 11.878], [-5.062, -2.876, 11.982], [-2.547, 1.396, 11.988], [-3.769, 3.654, 12.065], [-2.51, -0.826, 13.292], [-1.466, 2.549, 13.308], [-5.111, 2.522, 13.314], [-1.758, 5.061, 16.571], [-4.251, -2.223, 16.599], [-2.995, 1.432, 16.613], [-1.331, 2.882, 19.352], [-2.576, -0.758, 19.353], [-5.112, 2.144, 19.35], [-3.013, 1.427, 22.159], [-4.263, -2.205, 22.159], [-1.75, 5.06, 22.164]]}, "structure_relaxed_in_r2scan": {"lattice_angstrom": [[-1.259, 6.541, 0.0], [-5.035, -4.361, 0.0], [-2.006, -1.565, 39.586]], "species": ["Y", "Y", "Y", "Y", "Y", "Y", "O", "O", "O", "O", "O", "O", "O", "C", "C", "C", "C", "C", "C", "C", "C", "C", "C", "C", "C", "C", "C", "C", "C", "C", "C", "C", "C", "C", "C", "C", "C", "C", "C", "C", "C", "C", "C", "C", "C", "C", "C", "C", "C", "C", "C", "C", "C", "C", "C", "C", "C", "C", "C", "C", "C", "C", "C", "C", "C", "C", "C", "C", "C", "C", "C", "C", "C", "C", "C", "C", "C", "C", "C", "C", "C", "C", "C", "C", "C", "C", "C", "C", "C", "C", "C", "C", "C", "C", "C", "C", "C", "C", "C", "C", "C", "C", "C", "C", "C", "C", "C", "C", "C", "C", "C", "C", "C", "C", "C", "C", "C", "C", "C", "C", "C", "C", "C", "C", "C", "C", "C", "C", "C", "C", "C", "C", "C", "C", "C", "C", "C", "C", "C", "C", "C", "C", "C", "C", "C", "C", "C", "C", "C", "C", "C", "C", "C", "O", "O", "O", "O", "O", "O", "O", "Y", "Y", "Y", "Y", "Y", "Y", "Y", "Y", "Y", "Y", "Y", "Y"], "cartesian_positions_angstrom": [[-4.264, 0.069, -14.62], [-2.982, 3.704, -14.602], [-0.497, 0.767, -14.617], [-1.113, 3.021, -11.272], [-1.901, -0.509, -11.272], [-4.545, 1.905, -11.271], [-1.26, 5.086, -10.06], [-3.711, 0.64, -9.909], [-2.617, 2.891, -9.9], [-1.217, 0.82, -9.897], [-2.552, -1.548, -9.785], [-4.939, -1.444, -9.781], [-5.099, 2.984, -9.779], [-1.254, 5.081, -8.591], [-3.749, 0.695, -8.52], [-2.537, 2.894, -8.516], [-1.24, 0.746, -8.514], [-2.515, -1.481, -8.451], [-5.005, -1.461, -8.447], [-5.04, 2.912, -8.447], [-1.266, 3.642, -8.003], [-5.037, 1.442, -8.004], [-1.246, -0.723, -7.999], [-2.518, 1.454, -7.981], [-3.771, -0.725, -7.923], [-3.777, 3.63, -7.923], [-5.037, -2.903, -7.921], [-1.265, 3.639, -6.441], [-1.249, -0.727, -6.438], [-5.038, 1.441, -6.443], [-2.516, 1.452, -6.436], [-3.773, 3.627, -6.409], [-3.771, -0.724, -6.408], [-5.039, -2.908, -6.407], [-2.515, 4.362, -5.91], [-5.04, 0.0, -5.912], [-1.263, 2.184, -5.912], [-3.778, 2.173, -5.912], [-2.512, 0.004, -5.911], [-5.034, -4.364, -5.91], [-3.776, -2.18, -5.895], [-2.516, 4.363, -4.369], [-5.037, -0.002, -4.37], [-5.032, -4.365, -4.367], [-3.778, 2.176, -4.37], [-1.261, 2.183, -4.37], [-2.513, 0.001, -4.37], [-3.775, -2.182, -4.363], [-5.036, -1.454, -3.854], [-1.258, 5.086, -3.852], [-3.776, 0.725, -3.856], [-5.033, 2.904, -3.852], [-1.257, 0.726, -3.856], [-2.518, 2.907, -3.856], [-2.514, -1.452, -3.853], [-5.036, -1.454, -2.313], [-1.259, 5.088, -2.313], [-3.777, 0.727, -2.313], [-5.036, 2.907, -2.313], [-1.259, 0.727, -2.313], [-2.518, 2.907, -2.313], [-2.518, -1.454, -2.313], [-3.777, -0.727, -1.799], [-5.036, 1.454, -1.799], [-2.518, 1.454, -1.799], [-3.777, 3.634, -1.799], [-5.036, -2.907, -1.799], [-1.259, 3.634, -1.799], [-1.259, -0.727, -1.799], [-3.777, -0.727, -0.257], [-5.036, 1.454, -0.257], [-2.518, 1.454, -0.257], [-3.777, 3.634, -0.257], [-5.036, -2.907, -0.257], [-1.259, 3.634, -0.257], [-1.259, -0.727, -0.257], [-2.518, 0.0, 0.257], [-3.777, 2.18, 0.257], [-1.259, 2.18, 0.257], [-2.518, 4.361, 0.257], [-3.777, -2.18, 0.257], [-5.036, 0.0, 0.257], [-1.259, 6.541, 0.257], [-2.518, 0.0, 1.799], [-3.777, 2.18, 1.799], [-1.259, 2.18, 1.799], [-2.518, 4.361, 1.799], [-3.777, -2.18, 1.799], [-5.036, 0.0, 1.799], [-1.259, 6.541, 1.799], [-1.259, 0.727, 2.313], [-2.518, 2.907, 2.313], [-5.036, -1.454, 2.313], [-1.259, 5.088, 2.313], [-2.518, -1.454, 2.313], [-3.777, 0.727, 2.313], [-5.036, 2.907, 2.313], [-1.259, 0.726, 3.855], [-2.517, 2.907, 3.854], [-5.034, -1.454, 3.854], [-1.258, 5.086, 3.856], [-2.517, -1.452, 3.854], [-3.776, 0.726, 3.854], [-5.035, 2.906, 3.853], [-1.257, -0.728, 4.369], [-5.034, -2.907, 4.367], [-2.518, 1.453, 4.368], [-3.775, -0.727, 4.368], [-1.257, 3.631, 4.369], [-3.776, 3.634, 4.364], [-5.034, 1.454, 4.368], [-5.036, -2.907, 5.908], [-3.774, -0.728, 5.908], [-3.778, 3.633, 5.904], [-2.52, 1.451, 5.91], [-1.258, 3.632, 5.91], [-1.259, -0.728, 5.91], [-5.037, 1.454, 5.909], [-3.775, -2.181, 6.422], [0.0, 0.004, 6.423], [-5.033, -0.002, 6.42], [-1.263, 2.178, 6.424], [-2.514, -0.004, 6.426], [-2.52, 4.356, 6.421], [-3.779, 2.182, 6.425], [-5.035, -0.003, 7.954], [-3.778, -2.184, 7.963], [-2.525, 4.355, 7.96], [-1.266, 2.178, 7.966], [-0.002, 0.006, 7.964], [-2.516, -0.003, 7.968], [-3.781, 2.179, 7.967], [-1.265, 5.091, 8.454], [-5.04, -1.46, 8.471], [-3.772, 0.725, 8.473], [-2.519, -1.459, 8.488], [-5.036, 2.916, 8.493], [-2.53, 2.902, 8.492], [-1.263, 0.732, 8.492], [-1.262, 5.09, 9.958], [-5.042, -1.462, 9.997], [-3.774, 0.72, 9.996], [-2.517, -1.461, 10.038], [-1.261, 0.729, 10.042], [-5.036, 2.914, 10.052], [-2.53, 2.902, 10.048], [-5.041, 1.442, 10.5], [-1.268, 3.664, 10.493], [-3.81, -0.721, 10.525], [-1.246, -0.717, 10.543], [-5.052, -2.895, 10.587], [-2.538, 1.442, 10.592], [-3.779, 3.649, 10.623], [-5.018, 1.353, 11.832], [-1.248, 3.735, 11.824], [-3.861, -0.746, 11.87], [-1.165, -0.725, 11.899], [-5.067, -2.877, 11.996], [-2.557, 1.397, 11.999], [-3.765, 3.659, 12.058], [-2.549, -0.737, 13.317], [-1.479, 2.585, 13.332], [-5.101, 2.539, 13.34], [-1.739, 5.082, 16.632], [-4.242, -2.203, 16.687], [-2.975, 1.458, 16.69], [-1.3, 2.898, 19.453], [-2.551, -0.747, 19.454], [-5.091, 2.154, 19.452], [-2.934, 1.413, 22.185], [-4.194, -2.221, 22.182], [-1.668, 5.053, 22.189]]}}], "run_times": ["structure search with the learned potential PET-MAD, 2 runs (172 to 240 atoms): 1,363 to 1,571 s each on 16 vCPUs (AMD EPYC).", "r²SCAN relaxation in our DFT code, 2 runs (172 to 240 atoms): 144 to 282 s each on 16 vCPUs (AMD EPYC).", "r²SCAN single point in our DFT code, 2 runs (172 to 240 atoms): 755 to 808 s each on 16 vCPUs (AMD EPYC)."]}